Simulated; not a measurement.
{"formula": "TlScMo2O8", "space_group": "P-3m1", "property": "refractive index and optical absorption", "method": {"name": "r²SCAN by independent particles, moved to HSE06's gap, without excitons, local fields, phonons or spin–orbit coupling", "program": "dft", "known_error": "In our tests on 54 crystals with direct gaps over 1.2 eV, it missed the refractive index measured below the gap by 3% on average, while Abbe numbers were about a quarter too high, and absorption near the edge was often only half the measured."}, "notes": ["If p, d or f levels of Tl form a band edge, spin–orbit coupling mixes them, which can shrink the spread between polarisations.", "The onsets share the error of HSE06's gap. In our tests on 35 oxides of early transition metals to which it gave over 4 eV, HSE06's gap was always wider than the measured one, mostly an edge of absorption, by 1.0 eV on average.", "The remaining notes are on the crystal's structure and ground state.", "A real form can lie above another if it is made at high pressure or temperature. DFT can also misrank two forms, as r²SCAN puts rutile above anatase, and hcp Co above bcc.", "In a wide-gap oxide of Ti, V, Nb, Ta, Mo or W, the gap in r²SCAN is typically 0 to 15% below the measured edge of absorption, by our tests."], "caution": "The crystal's structure or ground state is in some doubt; see the notes after the results.", "values": {"refractive_index_at_long_wavelengths": 1.94, "electronic_permittivity": 3.77, "refractive_index_at_589_nm": 1.99, "refractive_index_at_589_nm_by_polarisation": {"across c": 1.98, "along c": 2.01}, "birefringence_at_long_wavelengths": 0.033, "birefringence_at_589_nm": 0.031, "abbe_number": 26, "onset_of_direct_absorption_at_1_per_μm_eV": 4.88, "onset_above_band_gap_eV": 0.07, "onset_of_direct_absorption_at_10_per_μm_eV": 5.2, "direct_absorption_at_589_nm_per_μm": 0, "efficiency_of_an_ideal_solar_cell_0.5_μm_thick_by_direct_absorption_percent": 0.0}, "structure": {"cell": {"a": 5.815, "c": 7.42}, "sites": [["Tl", "1a", 0, 0, 0], ["Sc", "1b", 0, 0, 0.5], ["Mo", "2d", "1/3", "2/3", 0.2545], ["O", "2d", "1/3", "2/3", 0.0225], ["O", "6i", 0.1658, 0.8342, 0.3311]], "relaxed_in": "r²SCAN", "starting_structure": "a calculated one from the Materials Project"}, "ground_state": {"method": "r²SCAN", "program": "dft", "energy_above_hull_meV_per_atom": 7, "magnetic_order": "none"}, "notes_on_the_results": {"notes": ["Every transition is moved up by 0.88 eV, which makes the least direct gap 4.84 eV, as in HSE06. The band gap in HSE06 is 4.81 eV, and without phonons nothing is absorbed between the two.", "The transition across r²SCAN's least direct gap, at A, is allowed: its Kane energy 2|p|²/m is 1.14 eV, as a mean over polarisations (1.7 across c and 0.00 along c). That is summed over the 2 transitions within about 0.03 eV of the lowest.", "Some polarisation reaches 1 per μm at 4.86 eV, and at 5.12 eV all of them do, a spread of 0.26 eV. By axis, it is first reached at 4.86 eV across c and 5.12 eV along c.", "Up to 12 eV, the mean ε₂, smoothed, has 5 peaks, of which the lowest in energy and the most prominent are 6.6 at 6.0 eV, 4.7 at 7.4 eV, 6.1 at 8.4 eV and 4.7 at 9.5 eV.", "The remaining notes are on the crystal's structure and ground state.", "The crystal lies 7 meV per atom above another structure of this formula, one from the Materials Project in space group Pnma."]}, "run_times": {"this_property": ["HSE06 single point with band energies (12 atoms, 36 k-points, bands at 3 k-points): 20 s on 16 vCPUs (AMD EPYC).", "r²SCAN single point with independent-particle optics, 2 runs (12 atoms, 100 k-points): 14 s (1 k-point for the optics, 39 empty bands) and 6.7 min (59 empty bands) on 4 vCPUs (AMD EPYC).", "Together these used 33 vCPU-minutes."]}}